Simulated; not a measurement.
{"formula": "Co4Al3Ge", "space_group": "Pmmm", "property": "plasma frequency and Fermi velocity", "method": {"name": "r²SCAN", "program": "The DFT code and BoltzTraP2 26.3.1", "known_error": "In our tests on 28 metals, its plasma frequencies missed the measured ones by 13% in the median and were mostly too high, most of all in the magnets Fe and FeSn, at 1.7 and 2.6 times the measured."}, "notes": ["BoltzTraP2 interpolated the bands from 6235 irreducible k-points. The sums over the Fermi surface are at 300 K, without spin–orbit coupling, averaged over magnetic domains. The plasma frequency is Drude's, unscreened. All electrons are taken to have one mean free path λ, which isn't calculated. Correlations that make electrons heavier are left out.", "These are the figures of the magnetic order that is given, and can change much with that order.", "The remaining notes are on the crystal's structure and ground state.", "r²SCAN puts the magnetic metals Cr, Fe and Co too low in energy beside many of their compounds, so one that has been made can seem unstable, most of all where that element is among its competing phases.", "r²SCAN can give a metal moments that are too large, or that the real one lacks, and can choose the wrong order."], "caution": "The crystal's structure or ground state is in some doubt; see the notes after the results.", "values": {"plasma_frequency_eV": 4.24, "rms_fermi_velocity_1e5_m_per_s": 5.79, "resistivity_times_mean_free_path_1e-16_ohm_m2": 16.7, "lowest_plasma_frequency_eV": 3.82, "highest_plasma_frequency_eV": 4.85, "resistivity_times_mean_free_path_along_best_axis_1e-16_ohm_m2": 12.5, "resistivity_times_mean_free_path_along_worst_axis_1e-16_ohm_m2": 20.4}, "structure": {"cell": {"a": 2.887, "b": 3.994, "c": 7.982}, "sites": [["Co", "1a", 0, 0, 0], ["Co", "1c", 0, 0, 0.5], ["Co", "2r", 0, 0.5, 0.2565], ["Al", "1f", 0.5, 0.5, 0], ["Al", "2s", 0.5, 0, 0.2448], ["Ge", "1h", 0.5, 0.5, 0.5]], "relaxed_in": "r²SCAN", "starting_structure": "a calculated one from the Alexandria database"}, "ground_state": {"method": "r²SCAN", "program": "dft", "energy_above_hull_meV_per_atom": 27, "magnetic_order": "antiferromagnetic"}, "notes_on_the_results": {"notes": ["The plasma frequency is 4.85 eV along a, 3.97 along b and 3.82 along c, with a root mean square of 4.24.", "The resistivity times λ is 12.5 × 10⁻¹⁶ Ω m² along a, 19.8 along b and 20.4 along c, with a harmonic mean of 16.7.", "The remaining notes are on the crystal's structure and ground state.", "In its magnetic order, a distortion strains the crystal by up to 1.4%, which is averaged out in the structure that is given."]}, "run_times": {"this_property": ["r²SCAN single point with band energies, 26 runs (16 atoms, 432 k-points, spin-polarised): from 28 s (bands at 407 k-points) to 55 s (bands at 452 k-points) on 16 vCPUs, summing to 18 min.", "BoltzTraP2, band interpolation and Boltzmann transport, 4 runs (16 atoms, 14 bands): from 4 s (117 irreducible k-points) to 32 s (2,261 irreducible k-points) on 4 vCPUs (AMD EPYC), summing to 50 s.", "BoltzTraP2, band interpolation and Boltzmann transport (16 atoms, 16 bands, 6,235 irreducible k-points): 1.9 min on 32 vCPUs (AMD EPYC).", "Together these used 5.9 vCPU-hours."]}}